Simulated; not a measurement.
{"property": "migration barrier of a dopant or an impurity", "host": "LaAlO3", "host_structure": "rhombohedral", "guest": "Mn", "defect": "interstitial Mn", "charge": 2, "unpaired_electrons": 3, "choice_of_charge": "A rough first look in r²SCAN tried the charges +3, +2, +1 and 0. This one was taken as the lowest of those over part of the gap. It needn't be the stable one at a given Fermi level.", "definition": "The highest point of the lowest path that was found on which the guest can travel without end in at least one direction, counted from the defect's lowest form (a form is a relaxed local minimum), at a fixed charge and spin. As for diffusion in equilibrium, the path needn't pass through that form, though a guest that starts there has to get out of it first. The guest may take a host atom's site while that atom stays beside it (within 3.3 Å for the lowest form, unless the path has a lower one, and about 4.7 Å on the way, or 0.3 Å more in the larger cell). It leaves out the energy to form the defect, and any trapping at others.", "method": "Plane-wave PAW DFT in our DFT code, on the host's r²SCAN lattice, with the supercell fixed and all atoms free. Forms were relaxed from many starts and joined by climbing-image elastic bands, in r²SCAN at 420 eV, in 80 sites with one mean-value k-point. The search then went on from its low forms and hops in 270 sites with the Γ point. In all it took 115 relaxations and 111 bands in r²SCAN. r²SCAN's barrier is from single points on the deciding structures, at 520 eV with one mean-value k-point. HSE06's adds to each of those the change from r²SCAN to HSE06 in the 80-site cell, where both relaxed the forms and the bands. HSE06 had no search of its own. The number of unpaired electrons was held, and a path on which it changes could be lower. A charged cell has a uniform background, and no correction, which would nearly cancel in a barrier. There is no zero-point, thermal, spin–orbit or added dispersion term.", "known_errors": "Against measured barriers of interstitials, r²SCAN missed 13 in covalent semiconductors, mostly silicon, by 0.11 eV on average (at worst 0.75 too low); 5 of H, Li and He in TiO₂, SnO₂ and In₂O₃ by 0.42 eV on average (at worst 1.15 too low); and 10 loosely measured ones, most in nitrides, by 0.43 eV on average (at worst 1.15 too low). HSE06 did about as well. None was of a halogen or in HfO₂, ZrO₂ or Al₂O₃, and a measured barrier can include trapping or be along a harder direction. The search can miss a lower form or path. A second one, with other random starts and twice the effort, moved 3 of 97 barriers by over 0.1 eV. VASP, on the same structures, came within 0.02 eV of 18 r²SCAN barriers of closed-shell defects in hosts with a gap, on average, and 0.11 at worst.", "migration_barrier_eV": {"r2SCAN": 2.48, "HSE06": null}, "r2SCAN_barrier_is_for_travel": "in all three dimensions, to within about 0.05 eV", "why_null": {"HSE06": "In the smaller cell the highest point of its hop was an end that had to be held in place, so HSE06's change wasn't taken at a saddle."}, "directions": {"about": "These are r²SCAN's as relaxed, and those by extent count from form A. Directions and planes are in the conventional cell, and stand for their equivalents, which together may span more dimensions than one path does. All but the lowest had a lighter search, and so are upper bounds.", "r2SCAN_barriers_by_extent_of_travel_eV": {"along [1 2 -1]": 2.46, "in all three dimensions": 2.47}}, "path": {"about": "Structures and energies here are r²SCAN's as relaxed, before the final single points, and energies count from form A. A letter stands for all of a form's copies by symmetry, and a hop may be taken either way. Up to five of the lowest forms are listed, with those on the path. Other atoms than those named may lie well off their sites.", "forms": {"A": {"r2SCAN_energy_eV": 0.0, "is": "Mn between the sites. Nearest to the guest are 4 O at 1.86 to 1.87 Å."}, "B": {"r2SCAN_energy_eV": 2.38, "is": "Mn between the sites. Nearest to the guest are 5 O at 1.89 to 2.07 Å and 1 La at 2.19 Å."}, "C": {"r2SCAN_energy_eV": 2.41, "is": "Mn between the sites. Nearest to the guest are 4 O at 1.79 to 2.05 Å and 1 Al at 2.22 Å."}, "D": {"r2SCAN_energy_eV": 2.42, "is": "Mn between the sites. Nearest to the guest are 4 O at 1.79 to 2.05 Å and 1 Al at 2.22 Å."}, "E": {"r2SCAN_energy_eV": 2.42, "is": "Mn between the sites. Nearest to the guest are 4 O at 1.80 to 2.04 Å and 1 Al at 2.22 Å."}}, "hops": [{"hop": 1, "between": ["A", "B"], "largest_moves": "Mn by 1.3 Å", "r2SCAN_energies_along_it_eV": [0.0, 0.06, 0.66, 2.37, 2.46, 2.38], "is_the_highest": true, "its_moments_or_occupations_change_on_the_way": true}], "a_sequence_of_hops_that_repeats": [1, 1], "at_the_highest_saddle": "Nearest to the guest are 4 O at 1.83 to 1.99 Å and 1 La at 2.23 Å."}, "r2SCAN_as_relaxed_by_sites_in_the_supercell_eV": {"80": 2.54, "270": 2.46, "80, for the larger cell's form and saddle": 2.58}, "structures": {"about": "The cells are the host's r²SCAN ones. The atoms are those within 4.5 Å of the guest, in Å from it, as r²SCAN relaxed them. The saddle needn't lie beside the lowest form.", "space_group": "R-3c (167)", "conventional_cell_ang": [[5.368, 0.0, 0.0], [-2.684, 4.649, 0.0], [0.0, 0.0, 13.11]], "supercell_ang": [[-8.052, -4.649, 13.11], [-8.052, 4.649, -13.11], [0.0, -9.297, -13.11]], "lowest_form": ["Mn 0.00 0.00 0.00", "O 0.10 1.46 1.15", "O -0.09 -1.46 -1.15", "O -1.41 -0.70 0.99", "O 1.41 0.70 -0.99", "La -1.76 1.04 -1.44", "La 1.76 -1.04 1.44", "Al -1.37 0.79 2.24", "Al 1.37 -0.79 -2.24", "Al -1.37 -2.38 0.00", "Al 1.37 2.38 0.00", "O -0.10 2.96 -1.11", "O 0.11 -2.96 1.11", "O -0.06 -0.17 3.28", "O 0.06 0.17 -3.28", "O -2.61 1.71 1.07", "O 2.61 -1.71 -1.07", "O -2.78 -1.68 -1.11", "O 2.79 1.68 1.11", "O -1.21 2.28 3.33", "O 1.21 -2.28 -3.33", "O 1.23 3.90 1.04", "O -1.23 -3.90 -1.04", "O -2.76 0.05 3.19", "O 2.77 -0.05 -3.19", "O -2.59 -3.14 1.16", "O 2.59 3.14 -1.16", "O -2.67 -0.08 -3.31", "O 2.68 0.07 3.31", "O -4.06 0.74 -1.05", "O 4.06 -0.74 1.05", "La -1.34 -2.34 3.30", "La 1.34 2.34 -3.30", "La -1.36 3.90 1.09", "La 1.36 -3.90 -1.09", "La -1.37 -2.33 -3.31", "La 1.37 2.32 3.31", "La -4.06 -0.77 1.08", "La 4.06 0.77 -1.09", "O 1.50 -2.41 3.40", "O -1.49 2.41 -3.40", "O -2.83 3.19 -1.19", "O 2.83 -3.20 1.19"], "highest_saddle": ["Mn 0.00 0.00 0.00", "O -1.75 -0.07 0.53", "O 0.11 1.89 0.15", "O 0.12 -1.91 0.27", "O -0.02 -0.58 -1.90", "La 2.18 -0.07 0.43", "Al -1.39 -1.77 -0.90", "O 0.06 0.61 2.46", "Al -1.33 1.59 1.51", "La -1.31 1.61 -2.02", "O 1.74 1.55 -1.94", "La -1.24 -1.59 2.54", "Al 1.51 0.00 -2.97", "O 1.73 -1.58 2.49", "O -2.67 -1.00 -1.90", "Al 1.51 3.01 -0.82", "O 2.81 -0.92 -1.85", "O -2.51 2.48 0.37", "O -2.49 -2.64 0.23", "O 2.93 2.32 0.32", "Al 1.55 -3.12 1.44", "O -0.97 -3.16 -1.92", "O 2.95 -2.45 0.31", "O -2.63 1.02 2.67", "Al 1.50 -0.05 3.59", "O 2.87 0.89 2.55", "La 1.53 -3.13 -1.90", "La -4.05 -0.03 0.30", "O -0.95 3.12 2.43", "O 0.09 3.71 -1.88", "O 0.24 0.89 -4.08", "La 1.53 3.07 2.53", "O 4.37 -0.07 0.38", "O 0.07 -3.70 2.46", "O -3.75 1.51 -1.88"]}, "warnings_in_any_run_including_those_set_aside": {"cutoff_below_recommended": "The cutoff of 420 eV is below the recommended 500 eV.", "changed_orbitals": "An atom's p, d or f electrons moved to other orbitals or atoms between two SCF runs.", "changed_spin": "The magnetic moment of an atom or the cell changed by 0.3 Bohr magnetons between two SCF runs.", "neb_electronic_states": "The barrier may be based on energies from two different electronic states.", "barrier_in_doubt": "The path is highest at an end point, so it has no barrier, to the accuracy of force_tolerance.", "neb_end_point": "The last end point is at least 0.027 eV higher than another geometry on the same side of the energy maximum, so the barrier from this end point is underestimated."}, "run_times": ["a first look at one charge, with several r²SCAN relaxations side by side, in our DFT code (81 atoms): 357 s on 16 vCPUs (AMD EPYC).", "a stretch of the search, which is many r²SCAN relaxations and elastic bands, in our DFT code, 8 runs (81 to 271 atoms): 2,264 to 12,590 s each on 16 vCPUs (AMD EPYC).", "a stretch of the search, which is many r²SCAN relaxations and elastic bands, in our DFT code, 2 runs (81 to 271 atoms): 4,382 to 7,010 s each on 32 vCPUs (AMD EPYC).", "r²SCAN single point, in our DFT code, 4 runs (81 atoms): 15 to 40 s each on 16 vCPUs (AMD EPYC).", "r²SCAN single point, at the higher cutoff and on the finer mesh, in our DFT code, 4 runs (271 atoms): 216 to 277 s each on 16 vCPUs (AMD EPYC).", "relaxations in r²SCAN and then in HSE06, in our DFT code (81 atoms): 197 s on 16 vCPUs (AMD EPYC).", "elastic bands in r²SCAN and then in HSE06, with their ends' relaxations, in our DFT code, 3 runs (81 atoms): 2,714 to 4,504 s each on 16 vCPUs (AMD EPYC).", "HSE06 single point, in our DFT code (81 atoms): 107 s on 16 vCPUs (AMD EPYC)."]}